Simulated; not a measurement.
{"formula": "Ti2Ru3As2", "space_group": "R3m", "property": "point defect", "of": {"defect": "Ti vacancy", "site": ["Ti", "3a", 0, 0, 0.4889]}, "method": {"name": "HSE06 supercell at one k-point, with the atoms held where r²SCAN left them after a search in PBEsol, and corrected for its size", "program": "VASP 6.6.1, with our DFT code for the band gap and the permittivities, and pydefect 0.10.1 for the correction"}, "notes": ["VASP then ran HSE06 on six of the defect's structures and on the perfect cell, with the atoms held. Those are the states that were stable in r²SCAN or might become so, and the hybrid hasn't tested any other charge. The valence-band top is the perfect cell's highest level, moved by r²SCAN's step from its k-point to the true top, and the gap of 0.9 eV is HSE06's by our DFT code.", "Each charge's spin was chosen at a k-point that splits degenerate levels, and in PBEsol unless another came close there, so a higher one may be the true one."], "caution": "Some of these results are doubtful; see the notes after them.", "values": {"host_band_gap_eV": 0.89}, "structure": {"cell": {"a": 4.211, "c": 20.565}, "sites": [["Ti", "3a", 0, 0, 0], ["Ti", "3a", 0, 0, 0.4889], ["Ru", "3a", 0, 0, 0.1227], ["Ru", "3a", 0, 0, 0.6173], ["Ru", "3a", 0, 0, 0.8719], ["As", "3a", 0, 0, 0.2523], ["As", "3a", 0, 0, 0.7403]], "relaxed_in": "r²SCAN", "starting_structure": "a calculated one from the Open Quantum Materials Database"}, "ground_state": {"method": "r²SCAN", "program": "our DFT code", "energy_above_hull_meV_per_atom": 29, "magnetic_order": "none"}, "notes_on_the_results": {"notes": ["Charges from +2 to −4 were calculated, in a supercell of 77 atoms whose images lie 11.1 Å apart. There, at one mean-value k-point, away from Γ, VASP relaxed 19 defect structures with PBEsol, and then, with r²SCAN, the best at each charge that the defect held. A relaxation stops, often at its first step in the second functional, once it is predicted to gain under 4 meV more in the first or 8 meV in the second, and that gain is counted. One that runs out of steps may have up to 50 meV left. The size correction (after Kumagai and Oba) uses a static permittivity of 49 to 54 by axis. Of two sites it is on the one that is lowest at a charge of 0, by 0.30 eV in PBEsol. Its other charges were started only there, and on another site its levels may differ.", "A charge of +1 or +2 isn't counted, since its last carriers may belong to the host, and stay near the defect only in so small a cell. But it may be a real state of the defect.", "As the Fermi level rises through the gap, the defect's charge seems to go from +2 to +1, then 0, then −1, then −2, then −4. (+2/+1) isn't settled, and came out 0.06 eV above the valence-band top and 0.83 eV below the conduction-band bottom. (+1/0) isn't settled, and came out 0.09 eV above the valence-band top and 0.80 eV below the conduction-band bottom. (0/−1) isn't settled, and came out 0.12 eV above the valence-band top and 0.77 eV below the conduction-band bottom. (−1/−2) isn't settled, and came out 0.17 eV above the valence-band top and 0.72 eV below the conduction-band bottom. (−2/−4) isn't settled: at a charge of −3, its hole might trap itself in so polar a crystal, and no distortion that would trap it was calculated. Whatever that state's energy, the charges −2 and −4 cross 0.26 eV above the valence-band top and 0.63 eV below the conduction-band bottom. The charge of −2 may not be stable at all, since the state at a charge of −3 may lie lower.", "Counting from the valence-band top, the study from r²SCAN's energies, in the same gap, has (0/−1) at 0.21 eV; (−1/−2) at 0.22 eV; (−2/−4) unsettled at 0.29 eV. Not all of that study's levels are settled.", "At a charge of 0, its 7 nearest Ru (at first 2.52 to 2.64 Å away) move by up to 0.1 Å outwards and 0.3 Å inwards, and its 3 nearest As (at first 2.96 Å away) move about 0.05 Å outwards. At a charge of −1, with one unpaired electron and 79% of the atoms' spin on three Ru, its 7 nearest Ru (at first 2.52 to 2.64 Å away) move by up to 0.1 Å outwards and 0.2 Å inwards, and its 3 nearest As (at first 2.96 Å away) move by under 0.05 Å on average. At a charge of +1, with one unpaired electron and 33% of the atoms' spin on two Ru, its 7 nearest Ru (at first 2.52 to 2.64 Å away) move by up to 0.1 Å outwards and 0.3 Å inwards, and its 3 nearest As (at first 2.96 Å away) move about 0.05 Å outwards. At a charge of −2, with two unpaired electrons and 64% of the atoms' spin on three Ru, its 7 nearest Ru (at first 2.52 to 2.64 Å away) move by under 0.05 Å on average, and its 3 nearest As (at first 2.96 Å away) move by under 0.05 Å on average. At a charge of +2, its 7 nearest Ru (at first 2.52 to 2.64 Å away) move by up to 0.1 Å outwards and 0.4 Å inwards, and its 3 nearest As (at first 2.96 Å away) move about 0.05 Å outwards.", "This method has missed carriers that trap themselves on low-spin Co in its oxides, so it may miss one on Ru here, and a level near a band edge may in truth be deeper. That near the valence-band top, and at so high a charge, (+2/+1) may not lie in the gap at all, given the error of the correction for the cell's size.", "The study in r²SCAN has these doubts, which the hybrid hasn't tested. A separate search, for the crystal's doping limits, found this defect lower, with a formation energy at the valence-band top of 2.43 eV at a charge of −4, though perhaps on another site. So a stable charge or a level may be missing or wrong here.", "In r²SCAN another spin lay about as low at a charge of −2. The hybrid wasn't run with that spin, so such a charge may be more stable than it seems here.", "The remaining notes are on the crystal's structure and ground state.", "At its size, the gap in r²SCAN is typically 20 to 40% too narrow, by our tests, and can be under half the real one."], "on_the_method": {"known_error": "This sort of defect wasn't checked systematically, but donors' levels deeper than 0.1 eV were 0.3 eV from measured ones on average, and anion vacancies' 0.5 eV."}}, "run_times": {"this_property": ["Our DFT code, r²SCAN single point (7 atoms, 108 k-points): 7 s on 4 vCPUs (Intel Xeon).", "Our DFT code, HSE06 single point with band energies (7 atoms, 196 k-points, bands at 2 k-points): 60 s on 16 vCPUs (Intel Xeon).", "Our DFT code, r²SCAN single point with band energies (7 atoms, 196 k-points, bands at 4 k-points): 10 s on 4 vCPUs (Intel Xeon).", "Our DFT code, r²SCAN DFPT Γ-point phonons, permittivity and Born charges with their ground state (7 atoms, 392 k-points, further k-points of its own for the field's response): 32 s on 16 vCPUs (AMD EPYC).", "pydefect, finite-size charge corrections, 28 runs: 1 to 3 s each on 4 vCPUs, summing to 61 s.", "Its runs, timed or not, include those on the perfect crystal, and the semilocal search for the defect's structures."]}}